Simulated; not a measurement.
{"formula": "Ba3Mg9Ag2", "space_group": "Immm", "property": "orbital make-up of the electronic states", "method": {"name": "r²SCAN, with Löwdin's projections of the states", "program": "our DFT code", "known_error": "In our tests on 61 crystals, our DFT code and VASP agreed within 0.05 eV on a centre and 1 point on a share nine times in ten, but another choice of orbitals often changes a share by 10 to 60% of itself, and typically moves a centre by 0.1 eV, or by 0.3 for an early metal's d and 0.7 for a metal's p."}, "notes": ["Our DFT code projects the states on free atoms' orbitals, made orthogonal by Löwdin's method, and our own script averages over energy, so counts and shares are approximate.", "A shell's centre is the mean energy of the middle 80% of its filled states, over all its element's atoms, and its marks are the means around their 10% and 90% points. Its count includes its share of the bonds, so a formally empty shell has one too.", "Energies are from the Fermi level, and states are counted down to −12 eV, or −17 for Ba 5p. A shell may have gaps between its marks, so its centre is a mean and needn't be a level. Weight in a distant band can pull a mark far out, and the centre too.", "Densities of states are of both spins, and are converged to about 5%, except beside narrow peaks and in dips. Those at the Fermi level are averaged over about 0.1 eV, so beside a steep edge they take in its tail.", "The empty d shell of Ba is projected on for the shares, and not for the counts.", "The d shell of Ba is wide enough to take in part of the neighbours' states, so its weight at the Fermi level can be too high.", "These states are calculated without spin–orbit coupling, which would split Ba 5p."], "caution": "Some of these results are doubtful; see the notes after them.", "values": {"filled_shells": {"Ba 5p": {"electrons_per_atom": 6.0, "centre_eV": -14.1, "lower_mark_eV": -14.4, "upper_mark_eV": -13.9}, "Ag 4d": {"electrons_per_atom": 9.9, "centre_eV": -4.95, "lower_mark_eV": -5.1, "upper_mark_eV": -4.6}}, "states_at_the_fermi_level_per_eV_per_atom": 0.65, "mean_states_per_eV_per_atom_in_ranges_from_the_fermi_level": {"−1.5 to 0 eV": 0.49, "−0.3 to 0 eV": 0.62, "0 to 0.3 eV": 0.7, "0 to 1.5 eV": 0.61}, "shares_at_the_fermi_level_percent": {"Ba 5d": 40, "Ag 4d": 1, "the rest": 60}, "states_at_the_fermi_level_per_eV_per_atom_of_its_element": {"Ba 5d": 1.2, "Ag 4d": 0.025}}, "structure": {"cell": {"a": 5.122, "b": 11.328, "c": 14.383}, "sites": [["Ba", "2a", 0, 0, 0], ["Ba", "4i", 0, 0, 0.3112], ["Mg", "2d", 0.5, 0, 0.5], ["Mg", "8l", 0, 0.2827, 0.1103], ["Mg", "8l", 0, 0.3449, 0.3275], ["Ag", "4h", 0, 0.2197, 0.5]], "relaxed_in": "r²SCAN", "starting_structure": "a calculated one from the Alexandria database"}, "ground_state": {"method": "r²SCAN", "program": "our DFT code", "energy_above_hull_meV_per_atom": 95, "magnetic_order": "none"}, "notes_on_the_results": {"notes": ["Within 1.5 eV of the Fermi level the density of states, per eV and atom and averaged over about 0.1 eV, is highest (0.81) at +0.40 eV. It stays above half of that from −0.93 to +1.28 eV. Within 1.5 eV of the Fermi level it is lowest (0.35) at −1.05 eV.", "The rest of the states lies in shells that aren't named, such as most elements' outer s, or in no orbital, as between the atoms. At the Fermi level it is so large that the named shells are a poor description. Most metals' empty p shells aren't projected on, so their neighbours' counts and shares take in part of that weight."]}, "run_times": {"this_property": ["Our DFT code, r²SCAN single point with density of states, 2 runs (14 atoms, 8×8×8 k-mesh, 14×14×14 k-mesh for the density of states): 2.6 to 3.7 min each on 16 vCPUs (Intel Xeon).", "Of these, the runs added for the analysis of the shells (methods run: r²SCAN) used 59 vCPU-minutes.", "Of these, the runs added for the analysis of the Fermi level (methods run: r²SCAN) used 42 vCPU-minutes.", "A calculation may also rest on runs that weren't added for it."]}}